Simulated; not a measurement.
{"what": "The least recoil energy that knocks AlCl₂ off a surface, as in sputtering and in the ion step of plasma atomic layer etching", "surface": "bare Al(110), then modified (added Cl: 8 in the cell, or 8.9 per nm²)", "kick": "It's given to the group AlCl₂, led by its Al, along the outward normal. All its atoms get the same velocity, whereas a real collision usually hits one. Of a recoil of the Al alone, only 28% would be the motion of the group as a whole, so its threshold could be quite different.", "series": "Other records change the material, its ending, the modifier, its coverage, the kicked atoms or the angle.", "method": "Born–Oppenheimer molecular dynamics in plane-wave PAW DFT, with r²SCAN in VASP, a cutoff of 400 eV and no dipole correction. It has a shifted 2×2 mesh, Gaussian smearing of 0.2 eV, whose free energy it follows, and the PAW files Al and Cl.", "search": "The kicked atoms are given one common velocity, and the rest start still, at 0 K. Velocity Verlet moves them on VASP's forces, with no thermostat and a time step that keeps each move under about 0.1 Å. As bonds stretch, the electrons are solved again from spin-polarised starts, and a lower state is taken. A trial near the threshold then goes back to about where that state became the lower. The energy that it still gains is added to the outward motion of the kicked atoms and their ligands. A trial ends once the leading atom has turned back, or has come clear, with whatever it carries, by 2.5 Å more than the covalent radii's sum and at least 4 Å, or by 0.8 Å less once it's over the whole slab and pulled by under 0.2 eV/Å. One that does neither in 1.6 ps or 700 steps, or that nears the slab's next image, counts as not leaving. One that is clear counts as leaving if it has energy to spare. That is its kinetic energy along the normal, less the binding that remains and the numerical drift of the total energy, of which a hot molecule, or one with atoms that weren't kicked, is charged only its rise's share. The binding comes from the slab and the fragment calculated apart, each neutral and as it stands. Kicks are tried until one that takes it off and one that doesn't lie within 6%. That assumes that a stronger kick never does less, which can fail where the atom runs into others or can take them with it. Where that seemed likely, a weaker kick was tried too.", "limits": "This is one site and one direction, and counts only the first flight. What leaves is taken to be neutral, and the electrons stay in their lowest state that was found. Their total spin is free to change, which a real flight may be too quick for, and would then cost more. There are no vibrations, which would spread the threshold, and no spin–orbit coupling, which would lower it for a heavy open-shell atom. It isn't the ion energy at which sputtering begins, since an ion passes on only part of its energy, and that has to be turned outwards.", "check_against_measurements": "Three thresholds in r²SCAN were checked against electron-beam damage. A threshold's largest part is the energy to free an atom, which was checked by 24 elements' cohesive energies, without zero-point or spin–orbit terms. In r²SCAN those are a mean of 0.36 eV (6%) off, and the differences between elements 0.51 eV (25%), of which 94% have the right sign. The three thresholds meet the marks that were set beforehand, but those differences miss theirs, of 20%, so a comparison between elemental solids is rough. Al's own cohesive energy is 3.61 eV, 6.5% over the measured one (Kittel, 2005). Its bonds to other elements weren't checked.", "slab": "Al₆₄Cl₈, over 90 Å². The slab was cut from the bulk crystal, with 8 atomic layers. The lowest 3 are held at the bulk's places. The modified layer is the lowest, in r²SCAN+rVV10 in our DFT code, of those that learned potentials proposed after 11,286 trial structures. A plasma leaves a layer that is less ordered, and often thicker. Its lattice is r²SCAN+rVV10's, from our DFT code. Its free atoms were relaxed in r²SCAN in VASP, to a largest force of 0.03 eV/Å.", "threshold_in_r²SCAN": {"eV": 3.06, "between_eV": [3.025, 3.123], "found": "where the spare energy vanishes, by interpolation", "the_Al_leaves_just_above_it_as": "AlCl₃"}, "the_kicked_atoms": {"about": "In r²SCAN, before the kick. Bonds are judged by distance, up to 1.25 times the covalent radii's sum, but none is counted between a compound's cations, and only one for an H on a non-metal. Bader's charges scatter by about 0.1 e between like atoms.", "kicked_mass_Da": 97.9, "depth_of_the_Al_under_the_highest_atom_Å": 1.66, "bonds_to_the_rest_Å": {"Al–Cl": [2.2, 2.24]}, "bonds_within_the_group_Å": {"Al–Cl": [2.07, 2.13]}, "in_the_way": "Going straight, a kicked Cl would pass 2.50 Å from Cl 64. They're 3.48 Å apart at rest, and their covalent radii sum to 2.04.", "Bader_charges_e": {"the_kicked_Al": 2.38, "the_whole_group": 0.78, "mean_of_the_atoms_that_hold_it": {"Cl": -0.84}}}, "frozen_removal_energy": {"about": "The energy to take the kicked atoms far away with every atom frozen, theirs and the slab's, as single points on the r²SCAN structure. The slab and the free atoms are each neutral, and each the lowest that a few starting spins led to. The other methods start from r²SCAN's electronic states, and only rVV10 has long-range dispersion. Nothing relaxes, so it's more than a desorption energy.", "eV": {"r²SCAN": 3.8, "r²SCAN+rVV10": 4.17, "PBEsol": 3.79, "RPBE": 2.75}, "the_methods": "agree that it costs energy", "spread_eV": 1.42, "spread_%_of_r²SCAN's": 37.4, "moments_in_r²SCAN_μB": {"free AlCl₂": 1, "the slab that is left": 0.0}}, "trials_in_r²SCAN": [{"kick_eV": 2.93, "outcome": "the Al turned back", "after_fs": 596, "steps_calculated": 155, "highest_rise_of_the_group's_centre_Å": 3.98, "drift_of_the_total_energy_%_of_the_kick": -3.9}, {"kick_eV": 3.025, "outcome": "AlCl₃ comes clear, but would fall back", "after_fs": 623, "steps_calculated": 162, "highest_rise_of_the_group's_centre_Å": 4.17, "binding_that_remains_eV": 0.11, "spare_eV": -0.06, "drift_of_the_total_energy_%_of_the_kick": -4.8}, {"kick_eV": 3.123, "outcome": "AlCl₃ leaves", "after_fs": 595, "steps_calculated": 155, "highest_rise_of_the_group's_centre_Å": 4.53, "binding_that_remains_eV": 0.02, "spare_eV": 0.1, "drift_of_the_total_energy_%_of_the_kick": -3.3}, {"kick_eV": 3.329, "outcome": "AlCl₃ leaves", "after_fs": 623, "steps_calculated": 163, "highest_rise_of_the_group's_centre_Å": 5.67, "kinetic_energy_along_the_normal_eV": 0.26, "spare_eV": 0.29, "drift_of_the_total_energy_%_of_the_kick": -2.6}, {"kick_eV": 3.782, "outcome": "AlCl₃ leaves", "after_fs": 388, "steps_calculated": 105, "highest_rise_of_the_group's_centre_Å": 5.26, "kinetic_energy_along_the_normal_eV": 0.61, "binding_that_remains_eV": 0.02, "spare_eV": 0.62, "drift_of_the_total_energy_%_of_the_kick": -1.1}, {"kick_eV": 4.883, "outcome": "AlCl₃ leaves", "after_fs": 299, "steps_calculated": 93, "highest_rise_of_the_group's_centre_Å": 5.13, "kinetic_energy_along_the_normal_eV": 1.05, "binding_that_remains_eV": 0.16, "spare_eV": 0.91, "drift_of_the_total_energy_%_of_the_kick": -0.7}, {"kick_eV": 5.626, "outcome": "AlCl₃ leaves", "after_fs": 285, "steps_calculated": 96, "highest_rise_of_the_group's_centre_Å": 5.25, "kinetic_energy_along_the_normal_eV": 1.22, "binding_that_remains_eV": 0.16, "spare_eV": 1.08, "drift_of_the_total_energy_%_of_the_kick": -0.7}], "the_slowest_flight_that_left": {"about": "In r²SCAN, after the kick of 3.123 eV. The rise, the kinetic energy and the pull are along the normal, for the centre of mass of the kicked atoms with any ligands that hung on them, less any that have broken away. Their moment is that within the PAW spheres, which hold only part of it.", "columns": ["fs", "rise_Å", "kinetic_energy_eV", "the_cell's_potential_energy_eV", "pull_back_eV_per_Å", "moment_μB"], "rows": [[22.67, 0.55, 2.6, 0.42, 1.71, 0.0], [45.73, 1.02, 1.64, 1.02, 2.27, 0.0], [80.79, 1.52, 0.65, 1.05, 1.26, 0.0], [131.44, 2.03, 0.5, 1.22, -0.46, 0.0], [174.29, 2.52, 0.86, 1.34, -0.57, 0.0], [213.25, 3.04, 0.89, 1.31, 0.31, 0.0], [251.86, 3.51, 0.56, 1.46, 0.98, 0.0], [318.06, 4.01, 1.74, 1.01, 0.0], [582.97, 4.51, 0.02, 1.89, 0.22, 0.0]], "hardest_pull_eV_per_Å": 2.31, "at_a_rise_of_Å": 1.08, "as_AlCl₃_comes_clear": {"angle_from_the_normal_deg": 63, "kinetic_energy_of_its_sideways_motion_eV": 0.34, "kinetic_energy_of_its_rotation_and_vibration_eV": 0.11, "kinetic_energy_of_the_slab_eV": 0.63, "largest_move_of_an_atom_of_the_slab_Å": 0.89}}, "tests_of_the_method": {"The frozen removal energy in r²SCAN on a shifted 3×4 mesh": {"eV": 3.83, "difference_eV": 0.03, "difference_%": 0.7}}, "structure": {"about": "In Å, with atoms counted from 0.", "cell": [[11.281, 0.0, 0.0], [0.0, 7.977, 0.0], [0.0, 0.0, 28.5]], "symbols": ["Al", "Al", "Al", "Al", "Al", "Al", "Al", "Al", "Al", "Al", "Al", "Al", "Al", "Al", "Al", "Al", "Al", "Al", "Al", "Al", "Al", "Al", "Al", "Al", "Al", "Al", "Al", "Al", "Al", "Al", "Al", "Al", "Al", "Al", "Al", "Al", "Al", "Al", "Al", "Al", "Al", "Al", "Al", "Al", "Al", "Al", "Al", "Al", "Al", "Al", "Al", "Al", "Al", "Al", "Al", "Al", "Al", "Al", "Al", "Al", "Al", "Al", "Al", "Al", "Cl", "Cl", "Cl", "Cl", "Cl", "Cl", "Cl", "Cl"], "positions": [[1.41, 1.994, 2.0], [1.41, 5.983, 2.0], [4.23, 1.994, 2.0], [4.23, 5.983, 2.0], [7.051, 1.994, 2.0], [7.051, 5.983, 2.0], [9.871, 1.994, 2.0], [9.871, 5.983, 2.0], [2.82, 3.988, 3.41], [2.82, 0.0, 3.41], [5.64, 3.988, 3.41], [5.64, 0.0, 3.41], [8.461, 3.988, 3.41], [8.461, 0.0, 3.41], [0.0, 3.988, 3.41], [0.0, 0.0, 3.41], [4.23, 5.983, 4.82], [4.23, 1.994, 4.82], [7.051, 5.983, 4.82], [7.051, 1.994, 4.82], [9.871, 5.983, 4.82], [9.871, 1.994, 4.82], [1.41, 5.983, 4.82], [1.41, 1.994, 4.82], [5.645, 0.002, 6.258], [5.644, 3.989, 6.245], [8.455, 0.001, 6.256], [8.458, 3.987, 6.27], [-0.006, 0.0, 6.244], [-0.005, 3.986, 6.267], [2.821, -0.001, 6.222], [2.82, 3.99, 6.236], [7.056, 2.023, 7.748], [7.058, 5.958, 7.751], [9.862, 2.033, 7.728], [9.858, 5.943, 7.713], [1.41, 2.006, 7.713], [1.409, 5.97, 7.716], [4.231, 1.992, 7.709], [4.232, 5.99, 7.708], [8.481, 3.987, 9.282], [8.478, 0.005, 9.108], [-0.022, 3.995, 9.215], [0.007, 0.003, 9.071], [2.823, 3.993, 9.093], [2.817, -0.005, 9.103], [5.647, 3.987, 9.127], [5.631, -0.003, 9.135], [9.917, 6.025, 10.559], [9.9, 2.005, 10.618], [1.405, 5.963, 10.586], [1.419, 2.025, 10.55], [4.234, 5.943, 10.633], [4.241, 2.026, 10.625], [7.039, 5.978, 10.617], [7.037, 1.982, 10.622], [0.072, 0.047, 11.917], [-0.96, 2.425, 14.924], [2.82, 0.002, 11.786], [2.828, 3.982, 11.931], [5.58, -0.009, 11.961], [5.633, 3.983, 11.944], [8.529, -0.016, 11.871], [7.929, -0.26, 14.352], [8.331, 1.636, 15.59], [5.668, -0.124, 14.316], [0.137, 0.593, 14.391], [2.265, 3.951, 13.981], [-1.354, 3.562, 13.166], [8.555, -1.818, 15.608], [6.096, 3.961, 14.013], [-0.152, 3.371, 16.583]], "held_atoms": [0, 1, 2, 3, 4, 5, 6, 7, 8, 9, 10, 11, 12, 13, 14, 15, 16, 17, 18, 19, 20, 21, 22, 23], "kicked_atoms": [57, 68, 71], "direction_of_the_kick": [0, 0, 1], "moves_of_over_0.2_Å_by_the_end_of_the_trial_at_3.123_eV": {"Al 57": [-0.45, -3.04, 4.34], "Al 60": [0.08, 0.25, 0.05], "Al 62": [-0.04, 0.1, -0.17], "Al 63": [0.13, 0.56, -0.13], "Cl 64": [0.63, 0.36, -0.5], "Cl 65": [0.12, 0.72, 0.08], "Cl 66": [0.08, -2.09, 3.98], "Cl 67": [-0.32, 0.05, -0.23], "Cl 68": [0.28, -2.51, 7.25], "Cl 69": [0.25, 0.23, -0.75], "Cl 70": [0.45, 0.5, -0.43], "Cl 71": [-3.01, -4.77, 1.95]}}, "run_times": ["r²SCAN relaxation in VASP (72 atoms): 904 s on 32 vCPUs (Intel Xeon).", "single point in VASP (r²SCAN), 10 runs (68 to 72 atoms): 168 to 855 s each on 32 vCPUs (AMD EPYC, Intel Xeon).", "single points of a free atom or molecule in VASP, in several spin states (r²SCAN), 7 runs (3 to 4 atoms): 35 to 69 s each on 16 vCPUs (AMD EPYC).", "a leg of a r²SCAN trajectory in VASP, 9 runs (72 atoms): 300 to 9,015 s each on 32 vCPUs (AMD EPYC, Intel Xeon).", "single points in VASP (r²SCAN, r²SCAN+rVV10, PBEsol, RPBE), 2 runs (69 to 72 atoms): 307 to 332 s each on 32 vCPUs (AMD EPYC, Intel Xeon).", "single points of a free atom or molecule in VASP, in several spin states (r²SCAN, r²SCAN+rVV10, PBEsol, RPBE) (3 atoms): 61 s on 16 vCPUs (Intel Xeon).", "r²SCAN single point in VASP, with Bader's charges by critic2 (72 atoms): 274 s on 32 vCPUs (AMD EPYC)."]}